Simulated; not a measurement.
{"formula": "LaTaO4", "space_group": "Pbca", "property": "vacancy", "of": {"defect": "Ta vacancy", "charge": 0}, "method": {"name": "r²SCAN supercell, relaxed in a fixed cell", "program": "dft", "known_error": "In 25 pure metals the vacancy's energy was 0.3 eV from the measured one on average and up to 1.1 eV off, and five vacancies other than O's in compounds with a gap were 0.2 to 1.1 eV too low; no alloy or metallic compound was checked, and of magnetic compounds only two oxides, whose O vacancies were 0.3 and 0.9 eV too high."}, "notes": ["Only the neutral defect was calculated, though in a crystal with a gap a charged one may cost less.", "The values leave out spin–orbit coupling.", "The remaining notes are on the crystal's structure and ground state.", "A real form can lie above another if it is made at high pressure or temperature. DFT can also misrank two forms, as r²SCAN puts rutile above anatase, and hcp Co above bcc.", "In a wide-gap oxide of Ti, V, Nb, Ta, Mo or W, the gap in r²SCAN is typically 0 to 15% below the measured edge of absorption, by our tests."], "caution": "Some of these results are doubtful; see the notes after them.", "structure": {"cell": {"a": 7.523, "b": 7.962, "c": 11.1}, "sites": [["La", "8c", 0.247, 0.1275, 0.0262], ["Ta", "8c", 0.0003, 0.6156, 0.7503], ["O", "8c", 0.0021, 0.1265, 0.2472], ["O", "8c", 0.07, 0.122, 0.5801], ["O", "8c", 0.0685, 0.6266, 0.5793], ["O", "8c", 0.2499, 0.126, 0.8067]], "relaxed_in": "r²SCAN", "starting_structure": "a calculated one from the Materials Project"}, "values": {"formation_energy_with_its_atom_put_in_its_element_eV": null, "element_as": null, "change_of_net_moment_muB": null}, "ground_state": {"method": "r²SCAN", "program": "dft", "energy_above_hull_meV_per_atom": 19, "magnetic_order": "none"}, "notes_on_the_results": {"notes": ["Those differ slightly, which adds to the error of any difference between the runs, and can by itself fail a check.", "Its energy isn't settled. Of the 59 atoms over 5.2 Å away, it moves 1 by more than the 0.5 Å that is allowed. The largest such move is O's 0.52 Å, so the supercell may be too small for it, or the crystal unstable. The crystal itself has a lower form, into which the defect lets it relax. With the atom put back, the supercell of 96 atoms relaxes to 6 meV per atom under the crystal, or 0.60 eV in all. There O has moved furthest, by 0.37 Å, and to within 0.1 Å the space group is P2_1. In a supercell of 96 atoms that repeats every 11.0 Å, the calculation gave 15.31 eV for the vacancy, against bcc Ta (space group Im-3m). The vacancy is set against the supercell relaxed without it, which lies 0.60 eV under the undistorted crystal. The cell's net moment changed by 1.00 μB. A lone vacancy's energy in this crystal may be very different, so nothing here counts as a value. A learned potential (PET-OMat) finds the crystal itself ready to distort, as DFT does, so DFT started from the undistorted crystal. There was no general search for other minima, and one may be lower. Ten further starting structures for DFT had a new bond or two between the vacancy's anions, or one anion moved into the empty site. One of the first kind gave the lowest form. Its lead over the other forms may include the crystal's own gain.", "The remaining notes are on the crystal's structure and ground state.", "The crystal's structure is within 0.1 Å of space group Pbcm.", "The crystal lies 19 meV per atom above another structure of this formula, a measured one (COD 1528966) in space group P2_1/c."]}, "run_times": {"this_property": ["The learned potential PET-OMat, relaxations of a supercell with a vacancy (95 atoms, 1 defect position): 2.0 min on 16 vCPUs (AMD EPYC).", "r²SCAN relaxation in a fixed cell, 23 runs (4 k-points): from 41 s (96 atoms, 7 steps) to 2.3 min (95 atoms, spin-polarised, 14 steps) on 16 vCPUs (AMD EPYC), summing to 32 min.", "r²SCAN single point, 25 runs: from 18 s (48 atoms, 32 k-points) to 2.1 min (95 atoms, 16 k-points, spin-polarised) on 16 vCPUs (AMD EPYC), summing to 18 min.", "r²SCAN single point (48 atoms, 8 k-points): 15 s on 4 vCPUs (AMD EPYC).", "r²SCAN single point (95 atoms, 4 k-points, spin-polarised): 2.3 min on 16 vCPUs (AMD EPYC).", "Together these used 14 vCPU-hours.", "Its runs, timed or not, include those on the perfect crystal, but not any shared ones behind its element's energy."]}}